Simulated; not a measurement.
{"formula": "Na2IrTeO6", "space_group": "R3", "property": "Mössbauer parameters", "of": {"nucleus": "193Ir"}, "method": {"name": "r²SCAN", "program": "dft", "known_error": "These runs use the DFT code's usual PAW data, as the ground state did."}, "notes": ["The hyperfine field rests on the calculated magnetic order, leaves out its orbital and dipolar parts, which can be as large, and isn't given as a value. It has hardly been tested at this nucleus, and may be several times off.", "Spin–orbit coupling is left out, which can move the gradients at and beside Ir and Te. In our tests it moved some heavy elements' by next to nothing, and Bi's in Bi₂Se₃ by over half.", "The gradients are those of the magnetic state, whose order, uneven filling of the orbitals or slight distortion can give a site a gradient or an asymmetry that the structure's symmetry forbids.", "The gradient at Ir depends on how its open d shell is filled, which spin–orbit coupling, left out here, can change. In our tests on four salts of Fe with nearly degenerate d orbitals, the splittings were mostly 1.6 to 3 times too large.", "The remaining notes are on the crystal's structure and ground state.", "The magnetic orders were compared without spin–orbit coupling, which is strong on Ir, and can change which is lowest.", "r²SCAN can choose the wrong magnetic order, or give one to a crystal that really has none."], "caution": "The crystal's structure or ground state is in some doubt; see the notes after the results.", "values": {"sites": {"Ir": {"isomer_shift_mm_per_s": -0.98, "quadrupole_splitting_mm_per_s": -4.91, "Vzz_1e21_V_per_m2": -30.6, "asymmetry": 0.5, "contact_hyperfine_field_T": null}}}, "structure": {"cell": {"a": 5.28, "c": 15.754}, "sites": [["Na", "3a", 0, 0, 0], ["Na", "3a", 0, 0, 0.2809], ["Ir", "3a", 0, 0, 0.4754], ["Te", "3a", 0, 0, 0.8018], ["O", "9b", 0.0004, 0.3777, 0.0693], ["O", "9b", 0.0509, 0.7029, 0.5414]], "relaxed_in": "r²SCAN", "starting_structure": "a calculated one, made by putting other elements into a structure from the Materials Project or the Crystallography Open Database and relaxing it with the learned potential PET-OMat"}, "ground_state": {"method": "r²SCAN", "program": "dft", "energy_above_hull_meV_per_atom": 23, "magnetic_order": "ferromagnetic", "kind_of_order_is_decided_in_this_method": false}, "notes_on_the_results": {"notes": ["The parameters are for atoms at rest. Velocities are for the γ ray of 73 keV. The splitting has the sign of eQVzz, for the ground level's tabulated quadrupole moment Q of +751 mb (Stone, IAEA, INDC(NDS)-0833, 2021).", "At Ir the calculation gives a contact hyperfine field of −40.7 T, counted as positive along the crystal's net spin moment.", "By Löwdin's projections in the DFT code, Ir's d orbitals hold 6.98 electrons, and dxy + dx²−y² − (dxz + dyz)/2 − dz² is −0.54, with z along the axis of Vzz. These counts move charge from anions to cations, so they compare only between sites with like neighbours, and to about 0.03 electron. A positive imbalance makes Vzz more positive, but uneven p orbitals, which aren't counted, often outweigh it.", "The isomer shift is against Ir metal, from the density at the nucleus by a straight line that is fitted to the measured shifts of 7 sites. So few sites make the known error itself unsure, and five of them are complex ions, which we calculated in salts of our own choice.", "The remaining notes are on the crystal's structure and ground state.", "The magnetic order is undecided, since an order that lay near or below parallel spins in rougher runs has no final run on this structure.", "A distortion to a lower symmetry strains the crystal by up to 0.6% and shifts atoms by up to 0.06 Å, which is averaged out in the structure that is given.", "Without a U, the gap in r²SCAN of a compound with moments on an open d shell can be several times too narrow.", "We don't give the band gap with spin–orbit coupling, which is in doubt."]}, "run_times": {"this_property": ["r²SCAN single point with electric field gradients (40 atoms, 72 k-points, spin-polarised): 2.4 min on 16 vCPUs (Intel Xeon).", "r²SCAN single point (40 atoms, 72 k-points, spin-polarised): 5.5 min on 16 vCPUs (Intel Xeon).", "Together these used 2.1 vCPU-hours."]}}